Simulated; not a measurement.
{"material": "Sr₀.₅Ca₀.₅ZrO₃/Sr₀.₅Ca₀.₅SnO₃ on Ba₀.₅Pb₀.₅TiO₃(001)", "family": "junctions of perovskite oxides", "design": {"substrate": "Ba0.5Pb0.5TiO3", "face": "001", "first": "Sr0.5Ca0.5ZrO3", "second": "Sr0.5Ca0.5SnO3"}, "junction": "Sr₀.₅Ca₀.₅ZrO₃/Sr₀.₅Ca₀.₅SnO₃ on Ba₀.₅Pb₀.₅TiO₃(001)", "structure": "perovskite", "substrate": "Ba₀.₅Pb₀.₅TiO₃", "face": "(001)", "method": {"program": "dft", "version": "0.2.0 for most permittivities and relaxations of superlattices", "settings": "PAW at 520 eV. Each layer is relaxed in r²SCAN as a strained bulk crystal. Its band edges are those of a dielectric-dependent hybrid, which is PBE0 with its share of exact exchange set once to the inverse of the layer's electronic permittivity in r²SCAN. r²SCAN adds the shifts from a finer k-mesh and from spin–orbit coupling. The potentials at the atoms of an r²SCAN superlattice line up the two layers, whose middles are held while the interfaces relax, and the barriers are the mean of its two interfaces'."}, "check_against_measurements": {"summary": "The barrier for holes was compared with five measured junctions (Schafranek et al., 2011; Treske et al., 2015; Baniecki et al., 2017; Kim et al., 2019; Hoffmann et al., 2026), which are too few for a verdict. Two of the five are photoemission values that their authors think 0.3 and 0.4 eV too small, and two more junctions were left out since laboratories disagree. Its mean error was 0.58 eV in a value, more than the measured values' mean size of 0.34 eV, and 0.43 eV in a change between two junctions, which beats predicting no change (0.73 eV) only through one of the five. Two barriers calculated as 1.1 eV were measured as 0.16 and 0.30 eV, and one calculated as −0.54 eV as 0.15 eV. HSE06, which hadn't been chosen beforehand, did better on the same five, with 0.37 eV in a value and 0.16 eV in a change. The barrier for electrons did worse than predicting no change, with a mean error of 1.2 eV on six junctions, whose values were derived from valence offsets and gaps, or from tunnelling fits that their authors call underestimates (Kim et al., 2017 and 2019; Cho et al., 2021). Alloys and the gaps are unchecked.", "properties": {"barrier for holes": {"bar": "missed, with too few cases, an error in a change of 0.43 eV, against a bar of 0.35 and 0.73 for predicting no change, and an error in a value of 0.58 eV, against a bar of 0.17", "least_change_taken_as_resolved": "0.75 eV"}}, "failed": {"barrier for electrons": "an error in a change of 0.83 eV, against a bar of 0.13 and 0.27 for predicting no change"}}, "warnings": "An alloy is one small ordered cell, the interfaces are undoped, and the atoms don't vibrate. Whether a layer could be grown, or would relax its strain, separate or take another structure, is untested. Each bulk layer keeps a centre of inversion, so a ferroelectric is calculated unpolarised. The superlattice's free planes can polarise. In five junctions with a titanate, barring their moves in the plane changed the r²SCAN line-up by up to 0.05 eV. Relaxed in the DFT code's r²SCAN, eleven alloys' lattice constants lay from 0.1% below to 0.8% above the interpolated ones, so an alloy's strains can be out by that much. Two B cations in equal amounts are in rock-salt order, whose gap may be far from a random alloy's. The layers share an AO plane at one interface and a BO₂ plane at the other, and the barriers are the mean of the two. Those planes leave no charge even where the cations' valences differ, so any electron gas is left out.", "definitions": "The barrier for electrons is the second layer's conduction edge less the first's, and that for holes is the first's valence edge less the second's. Of the four methods, the last is the result, and the only one that the check against measurements speaks of. The substrate only sets the lattice in the plane. Strain is positive under tension, against a lattice that in an alloy is interpolated linearly between calculated ones.", "barriers_from_the_first_layer_into_the_second_eV": {"r²SCAN": {"electrons": -1.308, "holes": 0.077}, "HSE06": {"electrons": -1.483, "holes": 0.136}, "dielectric-dependent hybrid": {"electrons": -1.451, "holes": 0.275}, "that hybrid with spin–orbit coupling": {"electrons": -1.445, "holes": 0.286}}, "calculated_alignment": "staggered (type II)", "layers": [{"material": "Sr₀.₅Ca₀.₅ZrO₃", "is_an_ordered_model_of_an_alloy": true, "strains_along_the_cell_vectors_in_the_plane_percent": [-2.37, -2.37], "principal_strains_in_the_plane_percent": [-2.37, -2.37], "strain_along_the_growth_percent": 2.08, "mean_bonds_A": {"Zr–O": 2.086}, "mean_B_O_B_angles_degrees": {"in the plane": 147.5, "across the plane": 154.3}, "electronic_permittivity_r2scan": 4.27, "share_of_exact_exchange": 0.234, "orbitals_of_the_edges_r2scan": {"valence": {"O 2p": 0.986, "Zr 4p": 0.01}, "conduction": {"O 2p": 0.034, "Zr 4d": 0.965}}, "gap_eV": {"r²SCAN": 4.293, "HSE06": 5.35, "dielectric-dependent hybrid": 5.946, "that hybrid with spin–orbit coupling": 5.934}, "structure_before_relaxing_A": {"symbols": ["O", "O", "O", "O", "O", "O", "O", "O", "O", "O", "O", "O", "Zr", "Zr", "Zr", "Zr", "Sr", "Ca", "Sr", "Ca"], "cell": [[5.606, 0.0, 0.0], [0.0, 5.606, 0.0], [0.0, 0.0, 8.237626]], "positions": [[1.26135, 1.54165, -0.205951], [4.06435, 1.26135, 0.205951], [1.54165, 4.34465, -0.205951], [4.34465, 4.06435, 0.205951], [0.280286, 0.0, 2.059407], [2.522714, 2.803, 2.059407], [1.26135, 1.54165, 4.324764], [4.06435, 1.26135, 3.912862], [1.54165, 4.34465, 4.324764], [4.34465, 4.06435, 3.912862], [-0.280286, 0.0, 6.17822], [3.083286, 2.803, 6.17822], [0.0, 0.0, 0.0], [2.803, 2.803, 0.0], [0.0, 0.0, 4.118813], [2.803, 2.803, 4.118813], [2.803, 0.0, 2.059407], [0.0, 2.803, 2.059407], [2.803, 0.0, 6.17822], [0.0, 2.803, 6.17822]]}, "structure_after_relaxing_A": {"symbols": ["O", "O", "O", "O", "O", "O", "O", "O", "O", "O", "O", "O", "Zr", "Zr", "Zr", "Zr", "Sr", "Ca", "Sr", "Ca"], "cell": [[5.606, 0.0, 0.0], [0.0, 5.606, 0.0], [0.0, 0.0, 8.28913]], "positions": [[1.074828, 1.728021, 7.844215], [3.875448, 1.074453, 0.226728], [1.730552, 4.531547, 8.062402], [4.531172, 3.877979, 0.444915], [0.368461, 0.275761, 2.072282], [2.31837, 2.80768, 2.072282], [1.074828, 1.728021, 4.589479], [3.875448, 1.074453, 3.917837], [1.730552, 4.531547, 4.371293], [4.531172, 3.877979, 3.69965], [5.237539, -0.275761, 6.216847], [3.28763, 2.79832, 6.216847], [0.0, -0.0, -0.0], [2.803, 2.803, -0.0], [0.0, -0.0, 4.144565], [2.803, 2.803, 4.144565], [2.843067, -0.192752, 2.072282], [0.00334, 2.615668, 2.072282], [2.762933, 0.192752, 6.216847], [-0.00334, 2.990332, 6.216847]]}}, {"material": "Sr₀.₅Ca₀.₅SnO₃", "is_an_ordered_model_of_an_alloy": true, "strains_along_the_cell_vectors_in_the_plane_percent": [-0.92, -0.92], "principal_strains_in_the_plane_percent": [-0.92, -0.92], "strain_along_the_growth_percent": 0.9, "mean_bonds_A": {"Sn–O": 2.056}, "mean_B_O_B_angles_degrees": {"in the plane": 151.2, "across the plane": 153.2}, "electronic_permittivity_r2scan": 3.93, "share_of_exact_exchange": 0.254, "orbitals_of_the_edges_r2scan": {"valence": {"O 2p": 0.991, "Sr 4p": 0.005}, "conduction": {"O 2s": 0.245, "O 2p": 0.213, "Sn 5s": 0.415, "Sr 5s": 0.06, "Ca 4s": 0.058}}, "gap_eV": {"r²SCAN": 3.062, "HSE06": 4.003, "dielectric-dependent hybrid": 4.771, "that hybrid with spin–orbit coupling": 4.775}, "structure_before_relaxing_A": {"symbols": ["O", "O", "O", "O", "O", "O", "O", "O", "O", "O", "O", "O", "Sn", "Sn", "Sn", "Sn", "Sr", "Ca", "Sr", "Ca"], "cell": [[5.606, 0.0, 0.0], [0.0, 5.606, 0.0], [0.0, 0.0, 8.045447]], "positions": [[1.26135, 1.54165, -0.201152], [4.06435, 1.26135, 0.201152], [1.54165, 4.34465, -0.201152], [4.34465, 4.06435, 0.201152], [0.280278, 0.0, 2.011362], [2.522722, 2.803, 2.011362], [1.26135, 1.54165, 4.223875], [4.06435, 1.26135, 3.821572], [1.54165, 4.34465, 4.223875], [4.34465, 4.06435, 3.821572], [-0.280278, 0.0, 6.034085], [3.083278, 2.803, 6.034085], [0.0, 0.0, 0.0], [2.803, 2.803, 0.0], [0.0, 0.0, 4.022724], [2.803, 2.803, 4.022724], [2.803, 0.0, 2.011362], [0.0, 2.803, 2.011362], [2.803, 0.0, 6.034085], [0.0, 2.803, 6.034085]]}, "structure_after_relaxing_A": {"symbols": ["O", "O", "O", "O", "O", "O", "O", "O", "O", "O", "O", "O", "Sn", "Sn", "Sn", "Sn", "Sr", "Ca", "Sr", "Ca"], "cell": [[5.606, 0.0, 0.0], [0.0, 5.606, 0.0], [0.0, 0.0, 8.073296]], "positions": [[1.12473, 1.674949, 7.666511], [3.947788, 1.150601, 0.277678], [1.658212, 4.455399, 7.795618], [4.48127, 3.931051, 0.406785], [0.392872, 0.234352, 2.018324], [2.297654, 2.830607, 2.018324], [1.12473, 1.674949, 4.443433], [3.947788, 1.150601, 3.75897], [1.658212, 4.455399, 4.314326], [4.48127, 3.931051, 3.629863], [5.213128, -0.234352, 6.054972], [3.308346, 2.775393, 6.054972], [0.0, -0.0, -0.0], [2.803, 2.803, -0.0], [0.0, -0.0, 4.036648], [2.803, 2.803, 4.036648], [2.840527, -0.20025, 2.018324], [-0.038449, 2.582227, 2.018324], [2.765473, 0.20025, 6.054972], [0.038449, 3.023773, 6.054972]]}}], "superlattice": {"thicknesses_A": {"Sr₀.₅Ca₀.₅SnO₃": 22.2, "Sr₀.₅Ca₀.₅ZrO₃": 26.9}, "atoms_held": [1, 3, 6, 8, 11, 14, 17, 20, 23, 26, 29, 31, 34, 36, 39, 42, 45, 48, 51, 53, 56, 59, 63, 66, 70, 73, 76, 79, 82, 85, 89, 92, 95, 98, 102, 105, 108, 111, 115, 118], "structure_before_relaxing_A": {"symbols": ["O", "O", "O", "O", "O", "O", "O", "O", "O", "O", "O", "O", "O", "O", "O", "O", "O", "O", "O", "O", "O", "O", "O", "O", "O", "O", "O", "O", "O", "O", "O", "O", "O", "Sn", "Sn", "Sn", "Sn", "Sn", "Sn", "Sn", "Sn", "Sn", "Sn", "Sn", "Sr", "Sr", "Sr", "Ca", "Ca", "Ca", "Sr", "Sr", "Ca", "Ca", "Ca", "O", "O", "O", "O", "O", "O", "O", "O", "O", "O", "O", "O", "O", "O", "O", "O", "O", "O", "O", "O", "O", "O", "O", "O", "O", "O", "O", "O", "O", "O", "O", "O", "O", "O", "O", "O", "O", "O", "O", "Zr", "Zr", "Zr", "Zr", "Zr", "Zr", "Zr", "Zr", "Zr", "Zr", "Zr", "Zr", "Zr", "Sr", "Sr", "Sr", "Ca", "Ca", "Ca", "Sr", "Sr", "Sr", "Sr", "Ca", "Ca", "Ca"], "cell": [[5.606, 0.0, 0.0], [0.0, 5.606, 0.0], [0.0, 0.0, 49.141236]], "positions": [[1.12473, 1.674949, 48.734452], [1.12473, 1.674949, 7.666511], [1.12473, 1.674949, 15.739807], [3.947788, 1.150601, 8.350974], [3.947788, 1.150601, 16.42427], [1.658212, 4.455399, 48.863558], [1.658212, 4.455399, 7.795618], [1.658212, 4.455399, 15.868914], [4.48127, 3.931051, 8.480081], [4.48127, 3.931051, 16.553377], [0.392872, 0.234352, 2.018324], [0.392872, 0.234352, 10.09162], [0.392872, 0.234352, 18.164916], [2.297654, 2.830607, 2.018324], [2.297654, 2.830607, 10.09162], [2.297654, 2.830607, 18.164916], [1.12473, 1.674949, 4.443433], [1.12473, 1.674949, 12.516729], [1.12473, 1.674949, 20.590025], [3.947788, 1.150601, 3.75897], [3.947788, 1.150601, 11.832266], [3.947788, 1.150601, 19.905562], [1.658212, 4.455399, 4.314326], [1.658212, 4.455399, 12.387622], [1.658212, 4.455399, 20.460918], [4.48127, 3.931051, 3.629863], [4.48127, 3.931051, 11.703159], [4.48127, 3.931051, 19.776455], [5.213128, 5.371648, 6.054972], [5.213128, 5.371648, 14.128268], [3.308346, 2.775393, 6.054972], [3.308346, 2.775393, 14.128268], [3.308346, 2.775393, 22.201564], [-0.0, -0.0, -0.0], [-0.0, -0.0, 8.073296], [-0.0, -0.0, 16.146592], [2.803, 2.803, 8.073296], [2.803, 2.803, 16.146592], [-0.0, -0.0, 4.036648], [-0.0, -0.0, 12.109944], [-0.0, -0.0, 20.18324], [2.803, 2.803, 4.036648], [2.803, 2.803, 12.109944], [2.803, 2.803, 20.18324], [2.840527, 5.40575, 2.018324], [2.840527, 5.40575, 10.09162], [2.840527, 5.40575, 18.164916], [5.567551, 2.582227, 2.018324], [5.567551, 2.582227, 10.09162], [5.567551, 2.582227, 18.164916], [2.765473, 0.20025, 6.054972], [2.765473, 0.20025, 14.128268], [0.038449, 3.023773, 6.054972], [0.038449, 3.023773, 14.128268], [0.038449, 3.023773, 22.201564], [1.074828, 1.728021, 23.828932], [1.074828, 1.728021, 32.118062], [1.074828, 1.728021, 40.407192], [3.875448, 1.074453, 24.500575], [3.875448, 1.074453, 32.789705], [3.875448, 1.074453, 41.078835], [3.875448, 1.074453, 0.226728], [1.730552, 4.531547, 24.047119], [1.730552, 4.531547, 32.336249], [1.730552, 4.531547, 40.625379], [4.531172, 3.877979, 24.718762], [4.531172, 3.877979, 33.007892], [4.531172, 3.877979, 41.297022], [4.531172, 3.877979, 0.444915], [0.368461, 0.275761, 26.346129], [0.368461, 0.275761, 34.635259], [0.368461, 0.275761, 42.924389], [2.31837, 2.80768, 26.346129], [2.31837, 2.80768, 34.635259], [2.31837, 2.80768, 42.924389], [1.074828, 1.728021, 28.863326], [1.074828, 1.728021, 37.152456], [1.074828, 1.728021, 45.441586], [3.875448, 1.074453, 28.191684], [3.875448, 1.074453, 36.480814], [3.875448, 1.074453, 44.769944], [1.730552, 4.531547, 28.64514], [1.730552, 4.531547, 36.93427], [1.730552, 4.531547, 45.2234], [4.531172, 3.877979, 27.973497], [4.531172, 3.877979, 36.262627], [4.531172, 3.877979, 44.551757], [5.237539, 5.330239, 22.201564], [5.237539, 5.330239, 30.490694], [5.237539, 5.330239, 38.779824], [5.237539, 5.330239, 47.068954], [3.28763, 2.79832, 30.490694], [3.28763, 2.79832, 38.779824], [3.28763, 2.79832, 47.068954], [-0.0, -0.0, 24.273847], [-0.0, -0.0, 32.562977], [-0.0, -0.0, 40.852107], [2.803, 2.803, 24.273847], [2.803, 2.803, 32.562977], [2.803, 2.803, 40.852107], [2.803, 2.803, 0.0], [-0.0, -0.0, 28.418412], [-0.0, -0.0, 36.707542], [-0.0, -0.0, 44.996672], [2.803, 2.803, 28.418412], [2.803, 2.803, 36.707542], [2.803, 2.803, 44.996672], [2.843067, 5.413248, 26.346129], [2.843067, 5.413248, 34.635259], [2.843067, 5.413248, 42.924389], [0.00334, 2.615668, 26.346129], [0.00334, 2.615668, 34.635259], [0.00334, 2.615668, 42.924389], [2.762933, 0.192752, 22.201564], [2.762933, 0.192752, 30.490694], [2.762933, 0.192752, 38.779824], [2.762933, 0.192752, 47.068954], [5.60266, 2.990332, 30.490694], [5.60266, 2.990332, 38.779824], [5.60266, 2.990332, 47.068954]]}, "structure_after_relaxing_A": {"symbols": ["O", "O", "O", "O", "O", "O", "O", "O", "O", "O", "O", "O", "O", "O", "O", "O", "O", "O", "O", "O", "O", "O", "O", "O", "O", "O", "O", "O", "O", "O", "O", "O", "O", "Sn", "Sn", "Sn", "Sn", "Sn", "Sn", "Sn", "Sn", "Sn", "Sn", "Sn", "Sr", "Sr", "Sr", "Ca", "Ca", "Ca", "Sr", "Sr", "Ca", "Ca", "Ca", "O", "O", "O", "O", "O", "O", "O", "O", "O", "O", "O", "O", "O", "O", "O", "O", "O", "O", "O", "O", "O", "O", "O", "O", "O", "O", "O", "O", "O", "O", "O", "O", "O", "O", "O", "O", "O", "O", "O", "Zr", "Zr", "Zr", "Zr", "Zr", "Zr", "Zr", "Zr", "Zr", "Zr", "Zr", "Zr", "Zr", "Sr", "Sr", "Sr", "Ca", "Ca", "Ca", "Sr", "Sr", "Sr", "Sr", "Ca", "Ca", "Ca"], "cell": [[5.606, 0.0, 0.0], [0.0, 5.606, 0.0], [0.0, 0.0, 49.141236]], "positions": [[1.101327, 1.656514, 48.708188], [1.12473, 1.674949, 7.666511], [1.123516, 1.673016, 15.741735], [3.947788, 1.150601, 8.350974], [3.946568, 1.146074, 16.42499], [1.667022, 4.470247, 48.860734], [1.658212, 4.455399, 7.795618], [1.658573, 4.452663, 15.869276], [4.48127, 3.931051, 8.480081], [4.482167, 3.926535, 16.550793], [0.387159, 0.241184, 2.009312], [0.392872, 0.234352, 10.09162], [0.390893, 0.227765, 18.16623], [2.333367, 2.809148, 2.027753], [2.297654, 2.830607, 10.09162], [2.29938, 2.823719, 18.165823], [1.120479, 1.681227, 4.446395], [1.12473, 1.674949, 12.516729], [1.129043, 1.65942, 20.589994], [3.948563, 1.150698, 3.764167], [3.947788, 1.150601, 11.832266], [3.945747, 1.136796, 19.91809], [1.662857, 4.462578, 4.304515], [1.658212, 4.455399, 12.387622], [1.657978, 4.444346, 20.464976], [4.483614, 3.933019, 3.627038], [4.48127, 3.931051, 11.703159], [4.488087, 3.91304, 19.769006], [5.215693, 5.370299, 6.053898], [5.213128, 5.371648, 14.128268], [3.308707, 2.778269, 6.056584], [3.308346, 2.775393, 14.128268], [3.281004, 2.792849, 22.204888], [-0.002828, -0.021671, -0.034482], [0.0, 0.0, 8.073296], [-0.000262, -0.00364, 16.147382], [2.803, 2.803, 8.073296], [2.803366, 2.800068, 16.147222], [0.002975, 0.003173, 4.032194], [0.0, 0.0, 12.109944], [-0.002879, -0.014239, 20.186128], [2.804582, 2.805087, 4.042096], [2.803, 2.803, 12.109944], [2.806132, 2.795471, 20.185052], [2.848829, 5.413781, 2.015876], [2.840527, 5.40575, 10.09162], [2.839941, 5.401225, 18.168691], [5.592788, 2.586967, 2.038394], [5.567551, 2.582227, 10.09162], [5.571537, 2.574305, 18.158051], [2.766296, 0.200011, 6.054596], [2.765473, 0.20025, 14.128268], [0.037746, 3.024844, 6.059082], [0.038449, 3.023773, 14.128268], [0.013386, 3.004002, 22.158776], [1.061222, 1.756043, 23.837644], [1.074828, 1.728021, 32.118062], [1.075082, 1.725994, 40.402831], [3.876279, 1.096093, 24.517578], [3.875448, 1.074453, 32.789705], [3.87632, 1.075634, 41.077838], [3.93403, 1.090335, 0.199298], [1.732858, 4.554096, 24.062729], [1.730552, 4.531547, 32.336249], [1.728973, 4.530849, 40.622883], [4.520503, 3.902736, 24.712275], [4.531172, 3.877979, 33.007892], [4.528587, 3.879155, 41.299388], [4.521249, 3.894493, 0.382404], [0.369337, 0.287776, 26.346873], [0.368461, 0.275761, 34.635259], [0.368855, 0.276831, 42.92581], [2.313404, 2.818247, 26.346637], [2.31837, 2.80768, 34.635259], [2.311998, 2.804231, 42.919234], [1.076672, 1.732497, 28.86841], [1.074828, 1.728021, 37.152456], [1.067607, 1.733492, 45.447279], [3.875902, 1.083416, 28.193608], [3.875448, 1.074453, 36.480814], [3.875229, 1.076223, 44.758978], [1.728919, 4.538289, 28.647062], [1.730552, 4.531547, 36.93427], [1.733311, 4.535713, 45.207276], [4.528092, 3.887761, 27.966582], [4.531172, 3.877979, 36.262627], [4.523189, 3.884616, 44.551435], [5.236278, 5.36246, 22.207753], [5.236297, 5.333336, 30.490406], [5.237539, 5.330239, 38.779824], [5.235748, 5.331802, 47.067147], [3.288101, 2.803629, 30.490736], [3.28763, 2.79832, 38.779824], [3.281564, 2.788443, 47.056363], [0.001032, 0.018274, 24.280147], [0.0, 0.0, 32.562977], [-0.000202, 0.000146, 40.852377], [2.796535, 2.815991, 24.279297], [2.803, 2.803, 32.562977], [2.801019, 2.802122, 40.850263], [2.80679, 2.788695, -0.02985], [-0.000873, 0.007856, 28.419459], [0.0, 0.0, 36.707542], [0.000305, -0.000147, 44.996784], [2.801555, 2.810096, 28.419377], [2.803, 2.803, 36.707542], [2.797736, 2.799322, 44.987482], [2.842489, 5.422074, 26.351276], [2.843067, 5.413248, 34.635259], [2.842589, 5.410708, 42.920161], [-0.003321, 2.628105, 26.332575], [0.00334, 2.615668, 34.635259], [-0.003256, 2.61592, 42.928212], [2.761026, 0.198181, 22.211269], [2.76223, 0.196674, 30.491693], [2.762933, 0.192752, 38.779824], [2.759661, 0.176767, 47.057907], [5.603345, 2.993622, 30.493353], [5.60266, 2.990332, 38.779824], [5.605536, 2.982998, 47.105544]]}}, "run_times": ["r²SCAN relaxation of a strained layer in the DFT code, 4 runs (20 atoms): 49 to 65 s each on 16 vCPUs (Intel Xeon).", "r²SCAN bands and permittivity of a strained layer in the DFT code, 2 runs (20 atoms): 126 to 154 s each on 16 vCPUs (Intel Xeon).", "r²SCAN, HSE06, dielectric-dependent hybrid and spin–orbit levels of a strained layer in the DFT code, 2 runs (20 atoms): 260 to 267 s each on 16 vCPUs (Intel Xeon).", "r²SCAN relaxation of the superlattice (120 atoms): 333 s on 16 vCPUs (Intel Xeon)."]}